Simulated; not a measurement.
{"formula": "TlCuSbBr6", "space_group": "C2", "property": "relaxed structure and formation energy", "method": {"name": "r²SCAN+U+rVV10 (U = 3 eV on Cu)", "program": "our DFT code", "known_error": "On oxides, oxysalts and halides of mono- and divalent Cu in our tests, each left out of the fit of its elements' energies, it missed measured formation enthalpies by 0.02 eV per atom on average. Its competing phases and elements may have used any of our builds. Put on one zero, their energies agreed within 0.13 meV per atom in nine of ten, but about one magnetic run in fifty ended in another state."}, "notes": ["A learned potential took the relaxation's first steps, and DFT finished it. No distortion of lower symmetry was looked for, except any that an order of spins or orbitals brings, so the crystal may be unstable against one.", "The values with spin–orbit coupling rest on a further run, with no atom moved and the spins started along c. All the others leave it out. In our tests on six compounds, our DFT code and VASP differed by 0.01 eV per atom on average in the coupling's effect on the formation energy.", "The hull is built from a list of measured and predicted phases of these elements, in the same method. Most of those were relaxed by a learned potential and then loosely by DFT, which in a few left the potential's cell as it was.", "The energies of the metals with a U, and of O₂, F₂ and Cl₂, each have a shift that is fitted to measured formation enthalpies.", "A label such as Br1 counts that element's sites, in the structure's order.", "Our list of phases has no other structure of this formula, so none was compared.", "Its gap is called direct or indirect in the zone of the magnetic cell, which is twice as large as the crystal's primitive cell and folds its bands.", "In our tests on five chlorides and bromides, the gap in r²SCAN with a U was up to 1.5 eV too narrow.", "r²SCAN+U+rVV10 can choose the wrong magnetic order, or give one to a crystal that really has none.", "Where Cu is beyond divalent, the gap and the moments can be false: r²SCAN with a U gave both to LaCuO₃, whose films are paramagnetic metals (Wang et al., arXiv:2504.07369, 2025)."], "caution": "Some of these results are doubtful; see the notes after them.", "structure": {"cell": {"a": 7.25, "b": 11.826, "c": 6.898, "beta": 95.3}, "sites": [["Tl", "2a", 0, 0, 0], ["Cu", "2b", 0, 0.6801, 0.5], ["Sb", "2b", 0, 0.3371, 0.5], ["Br", "4c", 0.1242, 0.5367, 0.7309], ["Br", "4c", 0.1814, 0.1948, 0.7535], ["Br", "4c", 0.175, 0.8264, 0.6967]], "relaxed_in": "r²SCAN+U+rVV10 (U = 3 eV on Cu)", "before_relaxation": {"source": "a calculated one from the Alexandria database", "space_group": "C2", "cell": {"a": 7.609, "b": 11.919, "c": 7.258, "beta": 97.26}, "sites": [["Tl", "2a", 0, 0, 0], ["Cu", "2b", 0, 0.6744, 0.5], ["Sb", "2b", 0, 0.3288, 0.5], ["Br", "4c", 0.1179, 0.531, 0.7245], ["Br", "4c", 0.1721, 0.1877, 0.7522], ["Br", "4c", 0.1831, 0.8198, 0.676]]}}, "values": {"formation_energy_eV_per_atom": -0.61, "energy_above_hull_meV_per_atom": 60, "band_gap_eV": 0.45, "gap_is_direct": false, "least_direct_gap_eV": 0.47, "density_g_per_cm3": 4.9, "volume_Å3_per_atom": 32.72, "magnetic_order": "antiferromagnetic", "kind_of_order_is_decided_in_this_method": true, "net_moment_μB_per_formula_unit": 0.0, "formation_energy_with_spin_orbit_eV_per_atom": -0.586, "band_gap_with_spin_orbit_eV": 0.39, "dimensions_of_bonding": 3, "is_polar": true, "nearest_neighbours_Å": {"Cu–Br": 2.44, "Sb–Br": 2.68, "Tl–Br": 3.18}, "neighbours": {"Tl": "6 Br (2 at 3.18, 2 at 3.22 and 2 at 3.27 Å) [TlBr₆ octahedron, angles 81 to 102°]", "Cu": "6 Br (2 at 2.44, 2 at 2.47 and 2 at 3.03 Å) [CuBr₆ octahedron, uneven bonds, angles 84 to 99°]", "Sb": "6 Br (2 at 2.68, 2 at 2.83 and 2 at 2.94 Å) [SbBr₆ octahedron, angles 73 to 102°]", "Br1": "1 Cu at 2.44 Å, 1 Sb at 2.94 Å and 1 Tl at 3.18 Å", "Br2": "1 Sb at 2.68 Å, 1 Cu at 3.03 Å and 1 Tl at 3.22 Å", "Br3": "1 Cu at 2.47 Å, 1 Sb at 2.83 Å (Cu–Br–Sb 100°) and 1 Tl at 3.27 Å"}, "lowest_mixture_of_other_formulas": [{"formula": "Tl3Sb2Br9", "space_group": "P2_1/c", "share_of_atoms": 0.518, "formation_energy_eV_per_atom": -0.811, "structure_is_by_analogy": true}, {"formula": "CuBr2", "space_group": "C2/m", "share_of_atoms": 0.333, "formation_energy_eV_per_atom": -0.451, "structure_is_from": "the Materials Project"}, {"formula": "SbBr3", "space_group": "P2_1/c", "share_of_atoms": 0.148, "formation_energy_eV_per_atom": -0.669, "structure_is_from": "our own calculations"}], "energy_above_that_mixture_meV_per_atom": 60}, "notes_on_the_results": {"notes": ["Through its 6 Br, Tl shares corners with 6 Cu and 6 Sb. Through its 6 Br, Cu shares edges with 3 Sb, and corners with 6 Tl. Through its 6 Br, Sb shares edges with 3 Cu, and corners with 6 Tl.", "The formation energy is relative to hcp Tl, Cu's fitted energy, rhombohedral Sb and solid Br₂.", "The SbBr₃ in the mixture lies 6 meV per atom below a measured form, which is in space group Pnma (COD 1534382).", "Occupations of the d shells' natural orbitals, out of 1 for each spin, with U = 3 eV on Cu: Cu, majority 1.00 × 3, 0.99 × 2 and minority 1.00 × 3, 0.99, 0.58.", "The electrons with a U may settle in several states, and this is the lowest that a search found in this cell.", "Spin–orbit coupling changes the gap by at most a third, and on average narrows the direct gaps by under a third of the least one, so the bands are taken not to be inverted by it."]}, "run_times": {"relaxation_and_ground_state": ["The learned potential PET-MAD, first guess at the structure, which DFT may not use (9 atoms): 12 s on 4 vCPUs (AMD EPYC).", "Our DFT code, r²SCAN+U+rVV10 single point, 5 runs: from 18 s (9 atoms, 72 k-points, light settings) to 45 s (9 atoms, 32 k-points, spin-polarised) on 4 vCPUs (Intel Xeon), summing to 2.4 min.", "Our DFT code, r²SCAN+U+rVV10 single point, 10 runs (spin-polarised): from 11 s (9 atoms, 72 k-points, light settings) to 30 s (18 atoms, 48 k-points, light settings) on 16 vCPUs (Intel Xeon), summing to 3.4 min.", "Our DFT code, r²SCAN+U+rVV10 search for the lowest filling of the orbitals, 2 runs (spin-polarised, light settings): 42 s (9 atoms, 8 k-points) and 82 s (18 atoms, 9 k-points) on 4 vCPUs (Intel Xeon).", "Our DFT code, r²SCAN+U+rVV10 relaxation, 3 runs (spin-polarised): from 23 s (9 atoms, 128 k-points, 2 steps) to 1.9 min (18 atoms, 64 k-points, 6 steps) on 16 vCPUs (Intel Xeon), summing to 3.1 min.", "Our DFT code, r²SCAN+U+rVV10 single point with band energies, 3 runs (18 atoms, spin-polarised): from 22 s (24 k-points, bands at 9 k-points) to 75 s (64 k-points, bands at 72 k-points) on 16 vCPUs (Intel Xeon), summing to 2.1 min.", "Our DFT code, r²SCAN+U+rVV10+SOC single point with band energies, 2 runs (18 atoms, 24 k-points): 52 s (bands at 9 k-points) and 1.8 min (with a search for the band edges over many further k-points) on 16 vCPUs (Intel Xeon).", "Together these used 3.3 vCPU-hours."]}}